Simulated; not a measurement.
{"formula": "TlTiO(PO4)", "space_group": "Pna2_1", "property": "the electronic and static permittivities, Born charges and optical vibrations at Γ", "method": {"name": "the dielectric response, starting from the crystal as relaxed in PBEsol", "program": "our DFT code", "run_in": "PBEsol", "as_run": ["Our DFT code calculated the response to a field and the vibrations at Γ by perturbation theory in PBEsol, for the relaxed crystal."], "by_quantity": ["birefringence: PBEsol, of the electrons alone, at long wavelengths; in size", "refractive index: PBEsol, of the electrons alone, at long wavelengths"], "in_general": "Perturbation theory gives the electronic permittivity and, except in most magnets, the Born charges. Where it can't take the ground state's functional, another stands in. Harmonic vibrations give the ions' part. Against measurements, r²SCAN's electronic permittivity was typically 5% off (HSE06's 2%), at worst 31% high or 66% low, and the top frequency 3%. Across 120 crystals, r²SCAN's static permittivity was typically 4% off below 20, and 21% above. Our DFT code gives the electrons' response and force constants. A repeat uses VASP. Our own scripts take slopes where runs give only forces or Berry phases, impose symmetry and sum rules, find the modes, and apply Gonze and Lee's formulas."}, "notes": ["Our DFT code calculated the response to a field and the vibrations at Γ by perturbation theory in PBEsol, for the relaxed crystal."], "structure": {"cell": {"a": 12.926, "b": 6.478, "c": 10.58}, "sites": [["Tl", "4a", 0.1036, 0.1903, 0], ["Tl", "4a", 0.12, 0.7862, 0.2453], ["Ti", "4a", 0.1296, 0.5006, 0.562], ["Ti", "4a", 0.2444, 0.7649, 0.8133], ["P", "4a", 0.0018, 0.3386, 0.307], ["P", "4a", 0.1817, 0.0059, 0.555], ["O", "4a", 0.0118, 0.5385, 0.6818], ["O", "4a", 0.0139, 0.4892, 0.4185], ["O", "4a", 0.0939, 0.8026, 0.8283], ["O", "4a", 0.1006, 0.2055, 0.2905], ["O", "4a", 0.1143, 0.1974, 0.5811], ["O", "4a", 0.1148, 0.8145, 0.5252], ["O", "4a", 0.2227, 0.4651, 0.4263], ["O", "4a", 0.2223, 0.5528, 0.6807], ["O", "4a", 0.2483, 0.4639, 0.1712], ["O", "4a", 0.2451, 0.5447, 0.9406]], "relaxed_in": "PBEsol", "starting_structure": "a measured one from the Crystallography Open Database"}, "values": {"electronic_permittivity": 4.58, "static_permittivity": 25.5, "refractive_index": 2.139, "birefringence": 0.086, "lowest_optical_vibration_at_Γ_in_cm⁻¹": 28, "highest_vibration_at_Γ_without_the_longitudinal_shift_in_cm⁻¹": 1076, "highest_vibration_at_Γ_with_the_longitudinal_shift_in_cm⁻¹": 1085}, "notes_on_the_results": {"notes": ["Electronic permittivity ε∞, with the ions held: 4.40 along a, 4.57 along b and 4.76 along c, with a mean of 4.58. Well below the gap and above the vibrations, the mean gives a refractive index of 2.139, and the birefringence is 0.086.", "Born charges in e, as means over directions, with their range over an element's sites: Tl +1.87, Ti +5.78 to +6.10, P +4.26 to +4.41, O −2.94 to −2.14.", "Static permittivity, with the ions free and the cell held: 19.1 along a, 23.1 along b and 34.3 along c, with a mean of 25.5. Of the 20.9 that the ions add to the mean, 2.55 comes from the vibration at 175 cm⁻¹ (kinetic energy 47% O and 47% Ti). The lowest vibration that adds 0.1 or more is at 30 cm⁻¹ (91% Tl), and adds 0.47. The polar vibrations' mean frequency, weighted by what each adds and taken over inverse squares, is 86 cm⁻¹.", "Optical vibrations at Γ, without the longitudinal shift, run from 28 to 1076 cm⁻¹, and number 189. The lowest one's kinetic energy is 98% Tl, and the highest one's 64% O and 35% P. With the field that a long polar wave brings, the highest frequency in any direction is 1085 cm⁻¹."]}, "run_times": {"this_calculation": ["Our DFT code, PBEsol DFPT Γ-point phonons, permittivity and Born charges with their ground state (64 atoms, 24 k-points, further k-points of its own for the field's response): 13 min on 16 vCPUs (AMD EPYC)."]}}